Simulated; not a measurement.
{"property": "binding energies and charge levels of a defect pair", "host": "α-quartz SiO₂", "formula": "SiO2", "space_group": "P3_221", "defect": "N on a site of O next to an interstitial F", "symbol": "N_O–F_i", "method": "The defects' values and the gaps are calculated by DFT, and not measured. The main ones are the hybrid HSE06's, with PBE0's and r²SCAN's beside them where those were obtained. The program is the DFT code (and for some runs version 0.2.0), a plane-wave PAW code, at 420 eV, with one mean-value k-point in each supercell. In every functional the cell is held at r²SCAN's lattice, and the host's sites and the distances between them are r²SCAN's. At each charge r²SCAN relaxed many starts in the small cell (sites, bonds made or broken, spins and random moves), and the best of those in the main cell. HSE06 then relaxed the best few at the charges that might be stable, with further starts where a carrier might settle on one atom. PBE0, whose gap is wider, relaxed HSE06's lowest states again. Charged cells have Kumagai and Oba's correction (Phys. Rev. B 89, 195205), by our own code, with the static permittivity. Band edges are the perfect crystal's in the same functional, a hybrid's from a coarse mesh plus r²SCAN's change to a fine one, and they aren't shifted to the measured gap. As a check of the size, r²SCAN's lowest structures were relaxed again in the large cell. There is no spin–orbit coupling, dispersion term or vibrational energy. Each run's spin is collinear and fixed. Open shells with no net spin were tried only on dangling bonds in a covalent crystal, or where some moments had turned over by themselves. Holes on separate anions were mostly tried only with parallel spins, so their net spin is undecided.", "known_error": "Against 60 measured levels of pairs, most of them in Si and none a deep one in an oxide, this method's HSE06 missed by 0.09 eV on average and by at most 0.42, so close levels or spins may be in the wrong order, and 14 of the 60 came out metastable or at or beyond a band's edge. Against 18 measured binding energies HSE06 missed by 0.21 eV on average and by at most 0.74, nearly always binding too strongly. Other functionals' values weren't checked against measurements. Levels in wide-gap oxides and nitrides are probably less sure, since they move with the share of exact exchange. The large cell moved about 95% of r²SCAN's levels and bindings by 0.09 eV or less, though it tends to move a layered host's further. Searching 61 defects again, with three times the random moves, found a lower state in HSE06 for 5 of them, by 0.2 to 0.5 eV, and at 7 of 183 stable charges.", "definitions": "The two parts are nearest neighbours of their kinds of site, and an interstitial lies beside its partner or on an atom beside it. A binding energy is the separate parts' energy less the pair's, so it's positive where they attract. At a fixed charge the parts share it in the cheapest way that their counted states allow, which may leave a hole (h⁺) or an electron (e⁻) to the crystal. At a given Fermi level each has its own stable charge, and electrons come and go at that level. A neutral defect is the lowest of its neutral state and its charged ones with their carriers given to the crystal, at the band's edge or self-trapped. Each charge has the lowest sites, shape and spin that were found for it, so a level may join states on unlike sites. Levels are thermodynamic. Stable charges, structures and unlabelled values are HSE06's. A level at or just beyond an edge is of a localised state, and may lie inside the real gap, above all where HSE06's is too narrow. Another functional's values are for the same charges, from its own valence band, and may lie outside its own gap. They're left out where no such state was obtained in it, or its lowest isn't counted. A state isn't counted if a carrier has over 30% of its weight spread on the far half of the atoms, so shallow, hydrogen-like levels are missing, and such a donor or acceptor shows as charged across the gap. Nor is one in which the host breaks down at an extreme charge, by joining its anions with more holes than the parts bring or by further atoms leaving their sites, though most that have a milder charge's shape do count, as do most pairs with v_O at +2. Such states weren't searched in full. A state's energy is its cell's less the perfect cell's, with its electrons exchanged at the valence band's top and no reservoir for its atoms. Its nearest atoms are in Å from its middle. An atom's moment is the spin in its share of the cell, which can be a neighbour's dangling bond's. A small v is a vacancy.", "notes_with_values_in_HSE06_unless_they_name_another_method": ["Some of these results are doubtful; see the notes after them."], "band_gap_eV": {"HSE06": 7.78, "PBE0": 8.55, "r2SCAN": 6.6}, "binding_energies": {"at_fixed_charge": [{"reaction": "N_O(+1) + F_i(0) → N_O–F_i(+1)", "binding_eV": {"HSE06": 3.07, "PBE0": 3.06, "r2SCAN": 2.78, "r2SCAN_in_the_large_cell": 2.8}}, {"reaction": "N_O(0) + F_i(0) → N_O–F_i(0)", "binding_eV": {"HSE06": 2.7, "PBE0": 2.69, "r2SCAN": 2.41, "r2SCAN_in_the_large_cell": 2.43}}, {"reaction": "N_O(0) + F_i(-1) → N_O–F_i(-1)", "binding_eV": {"HSE06": 0.23, "PBE0": 0.22, "r2SCAN": 0.24, "r2SCAN_in_the_large_cell": 0.26}}, {"reaction": "N_O(-1) + F_i(-1) → N_O–F_i(-2)", "binding_eV": {"HSE06": -1.1, "PBE0": -1.09, "r2SCAN": -1.12, "r2SCAN_in_the_large_cell": -1.16}}], "by_fermi_level_in_HSE06": [{"fermi_level": "the valence band's top", "reaction": "N_O(+1) + F_i(+1) + e⁻ → N_O–F_i(+1)", "doubt": "Undecided, since in HSE06 it would move by +1.9 eV with the rearranged states that aren't counted.", "binding_eV": {"HSE06": 2.18}}, {"fermi_level": "mid-gap", "reaction": "N_O(-1) + F_i(-1) → N_O–F_i(0) + 2 e⁻", "binding_eV": {"HSE06": 0.71}}, {"fermi_level": "the conduction band's bottom", "reaction": "N_O(-1) + F_i(-1) → N_O–F_i(-2)", "binding_eV": {"HSE06": -1.1}}], "between_neutral_defects_in_HSE06": {"binding_eV": {"HSE06": 2.7}, "with_their_carriers_in_the_crystal": []}}, "stable_charges_in_HSE06": [1, 0, -1, -2], "charge_transition_levels": [{"transition": "(+1/0)", "above_valence_band_eV": {"HSE06": 1.68, "PBE0": 2.08, "r2SCAN": 0.9, "r2SCAN_in_the_large_cell": 0.89}, "below_conduction_band_in_HSE06_eV": 6.1}, {"transition": "(0/-1)", "above_valence_band_eV": {"HSE06": 4.52, "PBE0": 4.91, "r2SCAN": 3.46, "r2SCAN_in_the_large_cell": 3.46}, "below_conduction_band_in_HSE06_eV": 3.26}, {"transition": "(-1/-2)", "above_valence_band_eV": {"HSE06": 5.07, "PBE0": 5.45, "r2SCAN": 4.27, "r2SCAN_in_the_large_cell": 4.33}, "below_conduction_band_in_HSE06_eV": 2.72}], "parts_alone": {"N_O": {"stable_charges_in_HSE06": [1, 0, -1], "charge_transition_levels": [{"transition": "(+1/0)", "above_valence_band_eV": {"HSE06": 1.32, "PBE0": 1.71, "r2SCAN": 0.52, "r2SCAN_in_the_large_cell": 0.52}, "below_conduction_band_in_HSE06_eV": 6.47}, {"transition": "(0/-1)", "above_valence_band_eV": {"HSE06": 3.74, "PBE0": 4.14, "r2SCAN": 2.9, "r2SCAN_in_the_large_cell": 2.91}, "below_conduction_band_in_HSE06_eV": 4.04}]}, "F_i": {"stable_charges_in_HSE06": [1, 0, -1], "charge_transition_levels": [{"transition": "(+1/0)", "above_valence_band_eV": {"HSE06": 0.88, "PBE0": 1.27, "r2SCAN": -0.11, "r2SCAN_in_the_large_cell": -0.09}, "below_conduction_band_in_HSE06_eV": 6.9}, {"transition": "(0/-1)", "above_valence_band_eV": {"HSE06": 2.05, "PBE0": 2.44, "r2SCAN": 1.3, "r2SCAN_in_the_large_cell": 1.3}, "below_conduction_band_in_HSE06_eV": 5.74}]}}, "states": [{"method": "HSE06", "charge": 2, "stable_for_fermi_levels_eV": null, "net_spin_μB": 2, "structure": "One Si lies between the sites, with 3 O at 1.56 to 1.74 Å and 1 F at 1.58 Å. One F lies 0.99 Å from a 2-fold site of O, with 1 Si at 1.58 Å. One N lies between the sites, with 1 O at 1.25 Å and 1 Si at 2.04 Å. A 4-fold site of Si is empty, 1.68 Å from the Si, 2.03 Å from the F and 1.68 Å from the N. Its largest moments, in μB, are 1.38 on N and 0.45 on O.", "energy_eV": {"HSE06": -622.287}, "of_which_Kumagai_Oba_correction_eV": 1.485}, {"method": "HSE06", "charge": 1, "stable_for_fermi_levels_eV": [0.0, 1.68], "net_spin_μB": 1, "structure": "One F lies between the sites, with 1 N at 1.32 Å, 7 O at 2.55 to 2.99 Å and 4 Si at 2.56 to 3.05 Å. One N lies on a 2-fold site of O, with 1 F at 1.32 Å and 2 Si at 1.85 Å. Those two atoms are 1.32 Å apart. Its largest moments, in μB, are 0.77 on N and 0.15 on F.", "energy_eV": {"HSE06": -622.359}, "of_which_Kumagai_Oba_correction_eV": 0.422, "nearest_atoms": ["F -0.62 -0.12 -0.18", "N 0.62 0.12 0.18", "Si 1.75 -1.08 -0.65", "Si 0.56 1.53 1.37"], "next_state_found": {"method": "HSE06", "higher_by_eV": {"HSE06": 0.33}, "net_spin_μB": 1, "structure": "One F lies between the sites, with 1 Si at 1.56 Å. One N lies between the sites, with 1 O at 1.31 Å and 2 Si at 1.76 to 1.91 Å. A 2-fold site of O is empty, 1.41 Å from the F and 1.32 Å from the N. Those two atoms are 2.43 Å apart. Of the host's other atoms, these have drawn apart: Si–O from 1.62 to 2.64 Å. Its largest moments, in μB, are 0.61 on N and 0.30 on O."}}, {"method": "HSE06", "charge": 0, "stable_for_fermi_levels_eV": [1.68, 4.52], "net_spin_μB": 0, "structure": "One N lies on a 2-fold site of O, with 1 F at 1.41 Å and 2 Si at 1.71 Å. One F lies between the sites, with 1 N at 1.41 Å, 4 Si at 2.47 to 3.02 Å and 7 O at 2.50 to 2.96 Å. Those two atoms are 1.41 Å apart.", "energy_eV": {"HSE06": -620.676}, "of_which_Kumagai_Oba_correction_eV": 0, "nearest_atoms": ["N 0.66 -0.08 -0.24", "F -0.66 0.08 0.24", "Si 0.53 -1.34 -1.39", "Si 1.68 1.07 0.52"], "next_state_found": {"method": "HSE06", "higher_by_eV": {"HSE06": 0.21}, "net_spin_μB": 0, "structure": "One F lies between the sites, with 1 N at 1.42 Å, 7 O at 2.38 to 3.03 Å and 4 Si at 2.39 to 2.89 Å. One N lies on a 2-fold site of O, with 1 F at 1.42 Å and 2 Si at 1.71 to 1.72 Å. Those two atoms are 1.42 Å apart."}}, {"method": "HSE06", "charge": -1, "stable_for_fermi_levels_eV": [4.52, 5.07], "net_spin_μB": 1, "structure": "One F lies between the sites, with 1 Si at 1.72 Å and 1 N at 2.22 Å. One N lies 0.38 Å from a 2-fold site of O, with 2 Si at 1.69 to 1.73 Å. Those two atoms are 2.22 Å apart. Its largest moments, in μB, are 0.84 on N.", "energy_eV": {"HSE06": -616.155}, "of_which_Kumagai_Oba_correction_eV": 0.297, "nearest_atoms": ["F 0.61 -0.88 -0.30", "N -0.61 0.88 0.30", "Si -2.07 0.35 -0.34", "Si 0.54 -0.05 1.20"], "next_state_found": {"method": "HSE06", "higher_by_eV": {"HSE06": 0.09}, "net_spin_μB": 1, "structure": "One F lies between the sites, with 1 Si at 1.75 Å. One N lies 0.30 Å from a 2-fold site of O, with 2 Si at 1.69 to 1.70 Å. Those two atoms are 2.35 Å apart. Its largest moments, in μB, are 0.83 on N."}}, {"method": "HSE06", "charge": -2, "stable_for_fermi_levels_eV": [5.07, 7.78], "net_spin_μB": 0, "structure": "One F lies between the sites, with 1 Si at 1.66 Å. One N lies 0.88 Å from a 2-fold site of O, with 2 Si at 1.59 to 1.60 Å. Those two atoms are 2.70 Å apart.", "energy_eV": {"HSE06": -611.089}, "of_which_Kumagai_Oba_correction_eV": 1.302, "nearest_atoms": ["F 0.66 -0.79 0.88", "N -0.66 0.79 -0.88", "Si -1.73 0.72 0.30", "Si 0.76 0.99 -1.58", "Si 1.71 -1.34 2.04", "O -3.15 1.34 -0.25"], "next_state_found": {"method": "HSE06", "higher_by_eV": {"HSE06": 0.43}, "net_spin_μB": 0, "structure": "One N lies 0.33 Å from a 2-fold site of O, with 2 Si at 1.60 to 1.65 Å. One F lies between the sites, with 1 Si at 1.76 Å and 1 O at 2.29 Å. Those two atoms are 2.62 Å apart."}}], "search": {"charges_tried": [-4, -3, -2, -1, 0, 1, 2, 3, 4], "r2SCAN_relaxations_in_the_small_cell": 614, "r2SCAN_relaxations_in_the_main_cell": 69, "HSE06_relaxations": 25}, "host_crystal": {"lattice": "relaxed in r²SCAN", "primitive_cell_Å": ["4.9208 0.0000 0.0000", "-2.4604 4.2615 0.0000", "0.0000 0.0000 5.4165"], "atoms_Å": ["Si 2.3079 0.0000 3.6110", "Si -1.1539 1.9987 1.8055", "Si 1.3064 2.2628 0.0000", "O -1.0889 3.1153 2.9720", "O 0.3069 1.7608 1.1665", "O 0.7820 3.6469 4.7775", "O 3.2424 0.6146 2.4444", "O 1.3715 1.1462 4.2499", "O 2.7673 2.5007 0.6389"], "static_permittivity_in_r2SCAN_xx_yy_zz": [4.4, 4.4, 4.6], "supercells": {"small": {"atoms": 72, "nearest_image_Å": 10.1}, "main": {"atoms": 144, "nearest_image_Å": 13, "matrix": [[-2, 1, 0], [-2, -3, 0], [2, 1, 2]], "k_point": [0.23, -0.23, -0.25]}, "large": {"atoms": 288, "nearest_image_Å": 16.9}}}, "notes_on_the_results": {"notes_with_values_in_HSE06_unless_they_name_another_method": ["In HSE06, for Fermi levels from 0.49 to 1.16 eV, the atoms of N_O–F_i are lowest at the charge +2, by up to 0.67 eV, with an atom on or near another's site. That is taken as another defect and isn't counted, so the charges that are given as stable there are only metastable. There: One Si lies between the sites, with 4 O at 1.58 to 1.82 Å. One F lies 0.69 Å from a 2-fold site of O, with 1 Si at 1.55 Å. One N lies 0.83 Å from a 2-fold site of O, with 1 O at 1.22 Å and 1 Si at 1.81 Å. A 4-fold site of Si is empty, 1.41 Å from the Si, 1.86 Å from the F and 2.71 Å from the N. Of the host's other atoms, these have drawn apart: Si–O from 1.62 to 2.71 Å. Its largest moments, in μB, are 1.28 on N and 0.53 on O.", "N_O–F_i(+4) has a state in which atoms of the host have joined or left their sites, which isn't counted, whether the host or a guest holds the further holes. It would lie under the less positive charges for a Fermi level below 0.71 eV.", "F_i(+1) is metastable: in r²SCAN the same atoms are 0.52 eV lower as another defect, which isn't counted and wasn't itself searched. There: One O lies between the sites, with 1 O at 1.52 Å and 1 Si at 1.65 Å. One F lies 0.48 Å from a 2-fold site of O, with 2 Si at 1.69 to 1.83 Å. Those two atoms are 2.38 Å apart.", "F_i(+1) is metastable: in HSE06 the same atoms are 0.21 eV lower as another defect, which isn't counted and wasn't itself searched. There: One O lies between the sites, with 1 O at 1.45 Å and 1 Si at 1.62 Å. One F lies 0.62 Å from a 2-fold site of O, with 2 Si at 1.72 Å. Those two atoms are 2.37 Å apart. Of the host's other atoms, these have drawn apart: Si–O from 1.61 to 2.31 Å.", "In r²SCAN, at some Fermi levels, the atoms of F_i are lower as another defect of charge +1, which isn't counted. There: One O lies between the sites, with 1 O at 1.52 Å and 1 Si at 1.65 Å. One F lies 0.48 Å from a 2-fold site of O, with 2 Si at 1.69 to 1.83 Å. Those two atoms are 2.38 Å apart."]}, "run_times": ["search of many r²SCAN relaxations, four at a time, in the small cell, 12 runs (72 to 73 atoms): 628 to 1,589 s each on 16 vCPUs (AMD EPYC).", "r²SCAN relaxation, in the main cell, 70 runs: 29 to 300 s each on 8 vCPUs (AMD EPYC, Intel Xeon).", "HSE06 band edges, in the primitive cell (9 atoms): 14 s on 32 vCPUs (AMD EPYC).", "r²SCAN band edges, in the primitive cell, 2 runs (9 atoms): 5 to 16 s each on 32 vCPUs (AMD EPYC).", "HSE06 relaxation, in the main cell, 26 runs: 5 to 20 s each on one H100.", "r²SCAN relaxation, in the large cell: 27 s on 32 vCPUs (AMD EPYC).", "r²SCAN relaxation, in the large cell, 5 runs: 6 to 11 s each on one H100.", "PBE0 relaxation, in the main cell, 6 runs: 5 to 9 s each on one H100.", "PBE0 band edges, in the primitive cell (9 atoms): 12 s on 32 vCPUs (AMD EPYC)."]}